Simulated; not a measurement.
{"formula": "Sn3TeSe3", "space_group": "P2_1/m", "property": "Bader charges", "method": {"name": "r²SCAN+rVV10, with Bader's analysis of the density", "program": "our DFT code", "known_error": "In our tests on over 100 crystals, our DFT code's and VASP's mean charges of an element differed by 0.01 e in the median, and by about 0.3 e at most, in perchlorates, where our DFT code's match a calculation with all the electrons."}, "notes": ["Sites are numbered by element in the order of the structure's list, and are given only where an element's atoms differ by 0.05 e or more.", "A Bader charge is not an oxidation state: in a salt it's usually smaller, and in an alloy it also counts how the atoms share the space.", "Our own script averages the atoms' charges, and gives any maximum of the density on a bond between two like atoms of a non-metal or metalloid to those atoms.", "Electrons between the atoms, as in an electride, count as an atom's unless the density has a maximum there.", "The values leave out spin–orbit coupling."], "structure": {"cell": {"a": 8.839, "b": 4.035, "c": 11.575, "beta": 91.52}, "sites": [["Sn", "2e", 0.1183, 0.25, 0.1473], ["Sn", "2e", 0.6355, 0.25, 0.6166], ["Sn", "2e", 0.6616, 0.25, 0.1449], ["Te", "2e", 0.6238, 0.25, 0.8744], ["Se", "2e", 0.1241, 0.25, 0.8574], ["Se", "2e", 0.1546, 0.25, 0.3861], ["Se", "2e", 0.5966, 0.25, 0.3827]], "relaxed_in": "r²SCAN+rVV10", "starting_structure": "a calculated one from the Alexandria database"}, "values": {"mean_charges_e": {"Sn": 0.96, "Te": -0.61, "Se": -0.76}, "charges_of_unlike_sites_e": {"Sn1": 0.86, "Sn2": 1.16, "Sn3": 0.87, "Se1": -0.82, "Se2": -0.7, "Se3": -0.76}, "mean_basin_volumes_Å3": {"Sn": 22.0, "Te": 34.3, "Se": 34.9}}, "ground_state": {"method": "r²SCAN+rVV10", "program": "our DFT code", "energy_above_hull_meV_per_atom": 78, "magnetic_order": "none"}, "run_times": {"this_property": ["Our DFT code, r²SCAN+rVV10 single point with Bader charges (14 atoms, 216 k-points): 35 s on 16 vCPUs (AMD EPYC)."]}}